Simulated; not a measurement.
{"formula": "K2MoOCl5", "space_group": "Pnma", "property": "orbital make-up of the electronic states", "method": {"name": "r²SCAN+U+rVV10 (U = 2.7 eV on Mo), with Löwdin's projections of the states", "program": "our DFT code", "known_error": "In our tests on eleven compounds of Cr to Ni, VASP's U, which acts on other orbitals than our DFT code's, gave the d states 1 to 9 points more of the valence edge, in one made the lowest empty state another band's, and moved the d states' centre up by up to 0.4 eV and the anion's p down by up to 0.6 in the five where those were compared, while another choice of orbitals often changes a share by 10 to 60% of itself."}, "notes": ["Our DFT code projects the states on free atoms' orbitals, made orthogonal by Löwdin's method, and our own script averages over energy, so counts and shares are approximate.", "A shell's centre is the mean energy of the middle 80% of its filled states, over all its element's atoms, and its marks are the means around their 10% and 90% points. Its count includes its share of the bonds, so a formally empty shell has one too.", "What a shell has below the lowest energy that is counted, as in the 2s bands of N, O and F, is left out, so its count can be short.", "Energies are from the valence-band top, and states are counted down to −12 eV, or −17 for K 3p. A shell may have gaps between its marks, so its centre is a mean and needn't be a level. Weight in a distant band can pull a mark far out, and the centre too.", "The U lowers the filled states of the shell that it acts on and raises the empty ones, so these figures depend on its size.", "The shares of the highest filled and the lowest empty state are means over any states that are degenerate with them. Those within 0.3 eV can differ, since a flatter band nearby can outweigh that state.", "The rest of the states lies in shells that aren't named, such as most elements' outer s, or in no orbital, as between the atoms. Most metals' empty p shells aren't projected on, so their neighbours' counts and shares take in part of that weight.", "The remaining notes are on the crystal's structure and ground state.", "r²SCAN+U+rVV10 can choose the wrong magnetic order, or give one to a crystal that really has none.", "A U can give moments to a compound with one d electron that really has none, as it does the metal SrVO₃, and VO₂, whose ions really pair."], "caution": "The crystal's structure or ground state is in some doubt; see the notes after the results.", "structure": {"cell": {"a": 13.165, "b": 9.827, "c": 6.765}, "sites": [["K", "8d", 0.1431, 0.0018, 0.1751], ["Mo", "4c", 0.4052, 0.25, 0.1732], ["O", "4c", 0.5034, 0.25, 0.0186], ["Cl", "4c", 0.2486, 0.25, 0.4078], ["Cl", "4c", 0.2752, 0.25, 0.9227], ["Cl", "4c", 0.5003, 0.25, 0.479], ["Cl", "8d", 0.1071, 0.5058, 0.6937]], "relaxed_in": "r²SCAN+U+rVV10 (U = 2.7 eV on Mo)", "starting_structure": "a measured one from the Crystallography Open Database"}, "values": {"filled_shells": {"K 3p": {"electrons_per_atom": 6.0, "centre_eV": -11.55, "lower_mark_eV": -11.6, "upper_mark_eV": -11.5}, "Mo 4d": {"electrons_per_atom": 3.8, "centre_eV": -3.61, "lower_mark_eV": -4.3, "upper_mark_eV": -0.9}, "O 2p": {"electrons_per_atom": 4.4, "centre_eV": -3.52, "lower_mark_eV": -4.4, "upper_mark_eV": -1.4}, "Cl 3p": {"electrons_per_atom": 5.5, "centre_eV": -1.59, "lower_mark_eV": -3.4, "upper_mark_eV": -0.4}}, "shares_within_0.3_eV_of_the_valence_band_top_percent": {"Cl 3p": 78, "Mo 4d": 19, "O 2p": 1, "the rest": 2}, "shares_within_0.3_eV_of_the_conduction_band_bottom_percent": {"Mo 4d": 58, "O 2p": 28, "Cl 3p": 9, "the rest": 4}, "shares_of_the_highest_filled_state_percent": {"Cl 3p": 72, "Mo 4d": 26, "O 2p": 1, "the rest": 2}, "shares_of_the_lowest_empty_state_percent": {"Mo 4d": 60, "O 2p": 27, "Cl 3p": 8, "the rest": 5}}, "ground_state": {"method": "r²SCAN+U+rVV10", "program": "our DFT code", "energy_above_hull_meV_per_atom": 0, "magnetic_order": "antiferromagnetic"}, "notes_on_the_results": {"notes": ["The highest energy at which K 3p holds most of the states is −11.43 eV, and the next band begins 6.80 eV above that.", "The remaining notes are on the crystal's structure and ground state.", "The electrons with a U may settle in several states, and this is the lowest that a search found in this cell.", "The gap in r²SCAN+U+rVV10 may be too narrow, but a U on Mo or W can also open a gap in a crystal that is really a metal."]}, "run_times": {"this_property": ["Our DFT code, r²SCAN+U+rVV10 single point with density of states (36 atoms, 36 k-points, 240-point k-mesh for the density of states, spin-polarised): 10 min on 16 vCPUs (AMD EPYC)."]}}